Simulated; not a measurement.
{"formula": "Ag2HgI4", "space_group": "I-4", "property": "surface energy and band edges", "of": {"face": "(1 0 1)", "terminations": ["I, with Ag at 0.76 Å beneath it as cut", "I, with Hg at 0.77 Å beneath it as cut"]}, "method": {"name": "r²SCAN+rVV10 on a slab", "program": "dft"}, "notes": ["The cut breaks 2.2 Ag–I (2.82 Å) and 2.2 Hg–I (2.82 Å) bonds per nm², for the two new faces together.", "The slab's two sides differ, so its energy and stress are their means, and any pair of numbers is in the order of the terminations.", "The slab is bare and stoichiometric. A learned potential (PET-OMat) chose its cut.", "The values leave out spin–orbit coupling.", "The remaining notes are on the crystal's structure and ground state.", "r²SCAN+rVV10 puts Cu's and Ag's filled d levels too high, so such a compound's gap is typically 1 to 2 eV too narrow, and can close.", "With spin–orbit coupling a gap in r²SCAN+rVV10 is usually too narrow, so it needn't be nearer the real one than the gap without."], "caution": "Some of these results are doubtful; see the notes after them.", "values": {"mean_surface_energy_J_per_m2": null, "ionisation_energy_eV": null, "electron_affinity_eV": null}, "structure": {"cell": {"a": 6.344, "c": 12.636}, "sites": [["Ag", "2a", 0, 0, 0], ["Ag", "2c", 0, 0.5, 0.25], ["Hg", "2b", 0, 0, 0.5], ["I", "8g", 0.23, 0.2703, 0.635]], "relaxed_in": "r²SCAN+rVV10", "starting_structure": "a measured one from the Crystallography Open Database", "slab": {"atoms": 28, "thickness_A": 22.7, "surface_cell": {"a": 6.34, "b": 7.75, "gamma": 114.2}}}, "ground_state": {"method": "r²SCAN+rVV10", "program": "dft", "energy_above_hull_meV_per_atom": 5, "magnetic_order": "none"}, "notes_on_the_results": {"notes": ["As cut, the slab has an electric field inside, from a polar cut or from charge that passes between its sides, and it wasn't relaxed. Another termination of this face needn't have one. Such a field tilts a slab's levels, and makes its energy depend on its thickness. So its figures are unreliable, and none is given as a value."], "on_the_method": {"known_error": "None applies, since it gives no value."}}, "run_times": {"this_property": ["The learned potential PET-OMat, first guess at the structure, which DFT may not use (7 atoms): 14 s on 4 vCPUs (AMD EPYC).", "The learned potential PET-OMat, screening and relaxations of candidate slabs, 5 runs (at most 128 atoms): from 40 s (1 face) to 5.6 min (14 faces) on 16 vCPUs, summing to 9.3 min.", "r²SCAN+rVV10 relaxation in a fixed cell, 8 runs (cell with vacuum): from 30 s (28 atoms, 4 k-points, 9 steps) to 2.8 min (70 atoms, 4 k-points, 9 steps) on 16 vCPUs, summing to 12 min.", "r²SCAN+rVV10 single point, 23 runs: from 13 s (28 atoms, 9 k-points, cell with vacuum) to 6.6 min (84 atoms, 27 k-points, cell with vacuum) on 16 vCPUs, summing to 31 min.", "r²SCAN+rVV10 single point, 7 runs: from 14 s (7 atoms, 60 k-points) to 43 s (14 atoms, 36 k-points) on 4 vCPUs, summing to 3.0 min.", "r²SCAN+rVV10 single point with band energies, 4 runs (cell with vacuum): from 77 s (42 atoms, 9 k-points, bands at 20 k-points) to 4.6 min (56 atoms, 8 k-points, bands at 17 k-points) on 16 vCPUs, summing to 13 min.", "r²SCAN+rVV10 single point with band energies, 2 runs (7 atoms, bands at 1 k-point): 7 s (32 k-points) and 8 s (4×4×4 k-mesh) on 4 vCPUs (Intel Xeon).", "HSE06 single point with band energies (7 atoms, 4×4×4 k-mesh, bands at 2 k-points): 48 s on 16 vCPUs (AMD EPYC).", "HSE06 single point, 3 runs (cell with vacuum): from 64 s (35 atoms, 2 k-points) to 2.1 min (28 atoms, 4 k-points) on 16 vCPUs, summing to 4.8 min.", "Together these used 19 vCPU-hours.", "These runs were for 8 cuts of its faces together."]}}